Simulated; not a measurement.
{"film": "amorphous In–Zn oxide (In:Zn = 5:1)", "defect": "one added H", "series": "Added H atoms in amorphous In–Zn oxide (In:Zn = 5:1), from site to site", "method": "Plane-wave PAW DFT in our DFT code, at the one k-point (¼, ¼, ¼) and at the film's own fixed lattice. r²SCAN found the structures, with the middle of a smooth cutoff at 330 eV in the searches and then at 540 eV. HSE06, DD-PBE0 and HISS are single points at those structures, at 510 eV. DD-PBE0 has 1/ε∞ = 0.244 of exact exchange, by the film's calculated ε∞, and HISS is a double range-separated hybrid. An even number of electrons was relaxed without spin, and then tested for a lower magnetic state in r²SCAN, but in the hybrids only at saddles with a narrow gap. \"HSE06, relaxed\" is no single point, but has each structure converged again in HSE06. At each charge DFT relaxed starting structures about the site, and for a full shell that stayed there a learned potential proposed more. The lowest form at the site was taken, which needn't be the lowest in the cell. Where hops were searched, it then settled, step by step, into any lower minimum that it reaches with its electrons kept, either over less than 0.2 eV or, if that minimum is no hop away, by a way no higher than its lowest hop. Values are for the settled form unless they say otherwise. H was searched throughout one sphere, of radius 3.5 Å about an O, so its forms lie at different places. At +1 it's a hydroxyl. At −1 it was searched as H⁻ on metal, and separately as a hydroxyl beside two electrons that metals trap within 4.2 Å of the H, and a level takes the lower of those in each method unless it says otherwise. That second search mostly began by drawing two metals together as the O between them made way. It had no learned potential, hops or settling, so how fast its form arises is unknown, and charge 0 wasn't started from it. A hop moves an O or H by over 1.5 Å to another site, or changes what an H is bonded to. It keeps any trapped electrons at every minimum and saddle on its way, and in r²SCAN has a barrier back of at least 0.15 eV. Its barrier is r²SCAN's highest saddle over the start, with no zero-point energy or correction for images. Where it has several, those within 0.1 eV of that one were tested too, and some lower ones, as where its prefactor is large. Its rate adds the waiting time over any of them that lengthens the wait by a quarter or more in some method. An untested one may still be the slowest. A rate is along that one way, and counts no time in any minimum but the start. A hop's end may fall further. A single hop may be undone, so these aren't the activation energies of diffusion. Climbing-image nudged elastic bands (NEBs) ran towards the likeliest neighbouring minima. A saddle was sought at each hump, and any that converged was relaxed down both sides, until saddles, or NEBs with no hump, joined the two ends, or a few rounds had run. The lowest hops found are given, with each sort of end in turn. Rates are from harmonic transition-state theory with quantum modes and no thermal expansion, times Skodje and Truhlar's tunnelling factor for a parabolic barrier. A prefactor is one saddle's rate divided by exp(−barrier/kT), so it includes the zero-point energy, which the barrier leaves out. Every method's rate has r²SCAN's prefactor, in which any other mode within 15 cm⁻¹ of zero counts as 15. The modes are the whole cell's, at the lower cutoff. Structures and charges are r²SCAN's. In, Ga and Zn count as bonded to O within 2.65, 2.35 and 2.5 Å, and to H within 2.45, 2.2 and 2.25. A bond to O is broken or made if it passes that by 0.15 Å on both sides. Coordinates are in Å from the O, the vacant site, the H or the middle of two H.", "film's_making": "The film is modelled by 7 cubic, periodic and stoichiometric cells of 174 atoms, with no surface and no hydrogen of their own. A learned potential cooled each from a melt, at 30 K/ps from 1,900 to 700 K, at no pressure. Most compositions were cooled more slowly, but those like this one then tend to crystallise. 1 more of this film's cells was dropped for beginning to crystallise. r²SCAN relaxed the cells to zero pressure, though a cube keeps a shear stress of about 1 GPa, and aged them: it put a vacancy (neutral, and +2) or a proton at each O, or a hydride beside each metal atom, relaxed, undid that and relaxed again, and kept any form that was over 0.04 eV lower with no O–O or metal–metal bond. A wider search can still find lower ones. A sputtered or ALD film isn't made so, and its structure may differ.", "known_errors": "At 34 sites r²SCAN's search was repeated with twice the effort and another seed. Of their 50 lowest barriers, 37 stayed within 0.05 eV. The rest moved by a median of 24%, and three several-fold, mostly as the defect began in another form. At the full cutoff and with opposite finite differences, 12 hops' r²SCAN prefactors moved by 0.08 of a decade (root mean square; 20%), but the harmonic approximation itself wasn't tested. Converged again in cells eight times as large, in r²SCAN at the lower cutoff, 61 barriers moved by 0.10 eV (root mean square; 12% of their mean), and most where the defect rearranges the film widely. Nine more had saddles whose filled level lay over r²SCAN's conduction edge or within 0.3 eV of it, and at least four of those ionised. Even with their electrons kept at the defect, the nine fell by 25% on average (17% in HSE06 at those structures), and two by over 75%. At the same structures, 31 r²SCAN barriers differed in VASP by 0.05 eV (root mean square; 6%). Against the RPA at the same structures, 36 barriers of defects with H were on average 12% lower in r²SCAN, and 7 to 8% in HSE06 and DD-PBE0, while HISS's scattered by 12%. For 24 of bare vacancies, the root mean square difference was 5% in HSE06 and DD-PBE0, 10% in r²SCAN and 14% in HISS. ", "lab_check": "We found no measurement of single hops in a film, or of H⁻'s, so only H⁺'s long-range diffusion was tested. For H⁺ in crystalline In₂O₃, HSE06's diffusivity at 450 °C was 6 times the measured one, within our bar of 30 times, but its activation energy was 44% (0.21 eV) too high, which misses our bar of 25%. In amorphous InGaZnO₄, HSE06's diffusivity (a geometric mean of eight cells) was off from four measured ones by a factor of 12 (from the logarithms' root mean square), within the bar of 30, being about 12 times too low at 100 °C and 19 times too high at 400. Its activation energy was 54% (0.44 eV) over the slope through those four, which misses the bar of 25%, and the other methods' were 46 to 68% over. The search was widened after the first comparison, in which HSE06 had a factor of 14 and 61%. The four are from one study, by way of a later paper's figure, of films rich in H whose ratio we took to be 1:1:1, and don't lie on one line: deuterium's slope up to 200 °C is 0.89 eV, and H's from 300 °C is 1.29. In crystalline ZnO, where we set no bar as measured slopes disagree, HSE06's diffusivity at 300 °C was about 85 times two measured ones, which traps may lower. Models of films' anneals and transistors' drift that were built on like calculations have missed their tests against measurements.", "cell": {"atoms": "In60 Zn12 O102", "side_Å": 13.25, "film's_density_g/cm³": 6.63}, "site": "cell 4, site 96, an O that was chosen at random, apart from its cell's others", "charges": [{"charge": "+1", "start": {"hydrogen_is": "a hydroxyl", "hydrogen": [{"nearest_O_Å": 1.02, "next_O_Å": 1.59, "between_those_O_Å": 2.6, "nearest_O's_metals": "In at 2.26 Å (5 O), In at 2.26 Å (6 O), In at 2.30 Å (5 O)", "Bader_charge_e": 0.61}]}, "search": "32 relaxations at neighbouring places, 45 NEBs and 55 saddles", "hops": [{"hop": "the proton moves to another O", "saddles_on_the_way": 2, "H_moves_Å": [3.45], "film's_change": {"furthest_move": "Zn by 1.72 Å", "move_over_0.5_Å": "3 Zn, 1 O and 1 In", "bonds_broken": "1 In–O and 3 Zn–O", "bonds_made": "1 In–O and 3 Zn–O"}, "saddle": {"its_unstable_mode_moves_most": "H", "hydrogen": [{"nearest_O_Å": 1.122, "next_O_Å": 1.4, "between_those_O_Å": 2.52, "nearest_O's_metals": "Zn at 2.09 Å (4 O), In at 2.10 Å (6 O), In at 2.19 Å (6 O)", "Bader_charge_e": 0.61}], "atoms_within_3.5_Å_of_the_moving_H_xyz": "H 0.00 0.00 0.00; O -0.55 -0.65 -0.74; O 0.75 0.81 0.85; Zn -0.18 0.20 2.38; In -0.50 2.38 0.22; In 0.91 -0.17 -2.29; In 0.49 -2.41 -0.28; O 0.67 -1.77 1.72; O 0.36 1.93 -1.66; O 2.30 -1.07 -0.74; O -2.19 1.34 1.02; Zn -1.89 -1.05 -2.29; In 2.70 -1.28 1.65", "imaginary_wavenumber_cm⁻¹": 546}, "end": {"hydrogen_is": "a hydroxyl", "hydrogen": [{"nearest_O_Å": 0.977, "next_O_Å": 2.0, "between_those_O_Å": 2.96, "nearest_O's_metals": "Zn at 2.04 Å (4 O), In at 2.14 Å (6 O), In at 2.30 Å (6 O)", "Bader_charge_e": 0.6}]}, "end_over_the_start_eV": {"r²SCAN": 0.65, "HSE06": 0.74, "DD-PBE0": 0.73, "HISS": 0.68, "HSE06, relaxed": 0.72}, "barrier_eV": {"r²SCAN": 1.15, "HSE06": 1.17, "DD-PBE0": 1.18, "HISS": 1.13, "HSE06, relaxed": 1.15}, "barrier's_range_across_methods": {"eV": 0.05, "percent_of_their_mean": 4}, "zero-point_change_eV": -0.06, "rates": {"100 °C": {"prefactor_THz": 120.0, "log10_of_the_rate_per_second": {"r²SCAN": -1.5, "HSE06": -1.7, "DD-PBE0": -1.8, "HISS": -1.2, "HSE06, relaxed": -1.4}, "range_in_decades": 0.7, "H's_rate_over_D's": 2.7}, "250 °C": {"prefactor_THz": 64.0, "log10_of_the_rate_per_second": {"r²SCAN": 2.7, "HSE06": 2.5, "DD-PBE0": 2.5, "HISS": 2.9, "HSE06, relaxed": 2.8}, "range_in_decades": 0.5, "H's_rate_over_D's": 2.0}, "400 °C": {"prefactor_THz": 46.0, "log10_of_the_rate_per_second": {"r²SCAN": 5.1, "HSE06": 4.9, "DD-PBE0": 4.9, "HISS": 5.2, "HSE06, relaxed": 5.1}, "range_in_decades": 0.4, "H's_rate_over_D's": 1.7}}}, {"hop": "the proton moves to another O", "saddles_on_the_way": 3, "at_the_highest": "H turns on its O", "H_moves_Å": [3.86], "film's_change": {"furthest_move": "Zn by 1.39 Å", "move_over_0.5_Å": "1 Zn and 1 O", "bonds_broken": "1 In–O and 1 Zn–O", "bonds_made": "2 Zn–O"}, "saddle": {"its_unstable_mode_moves_most": "H", "hydrogen": [{"nearest_O_Å": 0.977, "next_O_Å": 2.11, "between_those_O_Å": 3.02, "nearest_O's_metals": "In at 2.14 Å (6 O), Zn at 2.24 Å (5 O), In at 2.36 Å (6 O)", "Bader_charge_e": 0.6}], "atoms_within_3.5_Å_of_the_moving_H_xyz": "H 0.00 0.00 0.00; O 0.60 -0.23 0.74; O -1.06 -0.40 -1.78; Zn -1.21 0.31 1.93; Zn 1.55 0.52 -1.75; O -1.79 1.57 0.39; In 1.55 -2.08 0.22; O -2.08 -1.19 1.05; Zn -2.60 -0.03 -0.65; O 0.23 1.98 -1.98; O 2.56 -1.12 -1.39; O 0.10 -2.97 -1.11; In 2.06 0.57 2.41; O 2.49 2.05 0.99; O 0.18 1.03 3.30", "imaginary_wavenumber_cm⁻¹": 96}, "end": {"hydrogen_is": "a hydroxyl", "hydrogen": [{"nearest_O_Å": 1.01, "next_O_Å": 1.7, "between_those_O_Å": 2.7, "nearest_O's_metals": "Zn at 2.02 Å (5 O), Zn at 2.13 Å (5 O), In at 2.18 Å (6 O)", "Bader_charge_e": 0.63}]}, "end_over_the_start_eV": {"r²SCAN": 0.52, "HSE06": 0.55, "DD-PBE0": 0.55, "HISS": 0.59, "HSE06, relaxed": 0.49}, "barrier_eV": {"r²SCAN": 1.2, "HSE06": 1.24, "DD-PBE0": 1.24, "HISS": 1.29, "HSE06, relaxed": 1.23}, "barrier's_range_across_methods": {"eV": 0.09, "percent_of_their_mean": 7}, "zero-point_change_eV": -0.04, "rates": {"100 °C": {"prefactor_THz": 71.0, "log10_of_the_rate_per_second": {"r²SCAN": -2.4, "HSE06": -2.9, "DD-PBE0": -2.9, "HISS": -3.6, "HSE06, relaxed": -2.8}, "range_in_decades": 1.2, "H's_rate_over_D's": 1.0}, "250 °C": {"prefactor_THz": 71.0, "log10_of_the_rate_per_second": {"r²SCAN": 2.3, "HSE06": 1.9, "DD-PBE0": 1.9, "HISS": 1.4, "HSE06, relaxed": 2.0}, "range_in_decades": 0.9, "H's_rate_over_D's": 1.0}, "400 °C": {"prefactor_THz": 74.0, "log10_of_the_rate_per_second": {"r²SCAN": 4.9, "HSE06": 4.6, "DD-PBE0": 4.6, "HISS": 4.2, "HSE06, relaxed": 4.6}, "range_in_decades": 0.7, "H's_rate_over_D's": 1.0}}}, {"hop": "the proton moves to another O", "saddles_on_the_way": 3, "H_moves_Å": [2.86], "film's_change": {"furthest_move": "Zn by 1.70 Å", "move_over_0.5_Å": "3 Zn, 2 O and 2 In", "bonds_broken": "1 In–O and 4 Zn–O", "bonds_made": "4 In–O and 3 Zn–O"}, "saddle": {"its_unstable_mode_moves_most": "H", "hydrogen": [{"nearest_O_Å": 1.152, "next_O_Å": 1.32, "between_those_O_Å": 2.46, "nearest_O's_metals": "In at 2.17 Å (6 O), In at 2.18 Å (6 O), In at 2.26 Å (6 O)", "Bader_charge_e": 0.6}], "atoms_within_3.5_Å_of_the_moving_H_xyz": "H 0.00 0.00 0.00; O -0.01 -1.12 0.25; O 0.15 1.31 -0.07; Zn -1.37 1.07 1.20; In 2.15 -0.93 0.15; O 1.55 -0.50 -2.01; In -0.34 -1.93 -1.74; O -1.49 -0.31 -2.20; In -1.24 -2.18 1.83; O -2.09 -0.33 2.33; In -1.16 2.73 -1.07; O 2.23 -0.05 2.29; O -2.83 1.76 -0.14; O -0.49 1.90 2.73", "imaginary_wavenumber_cm⁻¹": 696}, "end": {"hydrogen_is": "a hydroxyl", "hydrogen": [{"nearest_O_Å": 0.983, "next_O_Å": 1.92, "between_those_O_Å": 2.68, "nearest_O's_metals": "In at 2.22 Å (6 O), In at 2.22 Å (6 O), In at 2.26 Å (6 O)", "Bader_charge_e": 0.59}]}, "end_over_the_start_eV": {"r²SCAN": 0.92, "HSE06": 0.99, "DD-PBE0": 1.0, "HISS": 0.93, "HSE06, relaxed": 1.0}, "barrier_eV": {"r²SCAN": 1.23, "HSE06": 1.31, "DD-PBE0": 1.32, "HISS": 1.36, "HSE06, relaxed": 1.3}, "barrier's_range_across_methods": {"eV": 0.14, "percent_of_their_mean": 10}, "zero-point_change_eV": -0.09, "rates": {"100 °C": {"prefactor_THz": 68.0, "log10_of_the_rate_per_second": {"r²SCAN": -2.7, "HSE06": -3.9, "DD-PBE0": -4.0, "HISS": -4.5, "HSE06, relaxed": -3.7}, "range_in_decades": 1.8, "H's_rate_over_D's": 3.4}, "250 °C": {"prefactor_THz": 28.0, "log10_of_the_rate_per_second": {"r²SCAN": 1.6, "HSE06": 0.8, "DD-PBE0": 0.7, "HISS": 0.3, "HSE06, relaxed": 0.9}, "range_in_decades": 1.3, "H's_rate_over_D's": 2.3}, "400 °C": {"prefactor_THz": 18.0, "log10_of_the_rate_per_second": {"r²SCAN": 4.1, "HSE06": 3.4, "DD-PBE0": 3.4, "HISS": 3.1, "HSE06, relaxed": 3.5}, "range_in_decades": 1.0, "H's_rate_over_D's": 1.9}}}], "notes": ["It also shifts to and from a neighbouring place, over less than 0.2 eV and with too low a barrier back to count as a hop."]}, {"charge": "−1", "start": {"hydrogen_is": "H on metal", "hydrogen": [{"nearest_O_Å": 2.223, "its_metals": "In at 1.76 Å (5 O), In at 1.94 Å (4 O), In at 2.14 Å (6 O)", "Bader_charge_e": -0.44}]}, "search": "22 relaxations at neighbouring places, 11 NEBs and 15 saddles", "ionising": "It can give electrons to the conduction band, as it becomes a hydroxyl. In r²SCAN the lowest such way found has its top 0.43 eV over the start. That is only an upper bound, and has no rate, since the band lies well over its true edge at this k-point.", "hops": "None with a converged saddle and its electrons trapped all the way was found within about 2.5 eV, which doesn't show that there is none."}], "note_on_the_runs": "A run of rough relaxations has up to four, with the time of all and the steps of the longest.", "run_times": ["rough r²SCAN relaxations of a search, in our DFT code, 15 runs (175 atoms): 102 to 572 s each on 8 vCPUs (AMD EPYC).", "rough r²SCAN bands, with their saddles and descents, in our DFT code, 56 runs (175 atoms): 110 to 2,097 s each on 8 vCPUs (AMD EPYC, Intel Xeon).", "r²SCAN saddle search and single point, in our DFT code, 4 runs (175 atoms): 214 to 411 s each on 8 vCPUs (AMD EPYC, Intel Xeon).", "single points in HSE06, DD-PBE0, HISS, with the search for lower states, in our DFT code, 6 runs (175 atoms): 40 to 56 s each on one H100.", "HSE06 saddle search and single point, in our DFT code, 3 runs (175 atoms): 34 to 36 s each on one H100.", "r²SCAN relaxation and single point, in our DFT code, 3 runs (175 atoms): 171 to 254 s each on 8 vCPUs (AMD EPYC).", "HSE06 relaxation and single point, in our DFT code, 3 runs (175 atoms): 463 to 2,156 s each on 16 vCPUs (AMD EPYC, Intel Xeon).", "the whole cell's rough r²SCAN force constants, by finite differences, in our DFT code, 5 runs (175 atoms): 223 to 251 s each on one H100.", "single points in r²SCAN, HSE06, DD-PBE0, HISS, with the search for lower states, in our DFT code, 2 runs (175 atoms): 42 to 46 s each on one H100."]}